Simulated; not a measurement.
{"formula": "Mg2Zn4Ga3", "space_group": "P-1", "property": "Bader charges", "method": {"name": "r²SCAN, with Bader's analysis of the density", "program": "our DFT code", "known_error": "In our tests on over 100 crystals, our DFT code's and VASP's mean charges of an element differed by 0.01 e in the median, and by about 0.3 e at most, in perchlorates, where our DFT code's match a calculation with all the electrons."}, "notes": ["Sites are numbered by element in the order of the structure's list, and are given only where an element's atoms differ by 0.05 e or more.", "A Bader charge is not an oxidation state: in a salt it's usually smaller, and in an alloy it also counts how the atoms share the space.", "Our own script averages the atoms' charges, and gives any maximum of the density on a bond between two like atoms of a non-metal or metalloid to those atoms.", "Electrons between the atoms, as in an electride, count as an atom's unless the density has a maximum there.", "The remaining notes are on the crystal's structure and ground state.", "The crystal's structure is within 0.1 Å of space group C2/m."], "values": {"mean_charges_e": {"Mg": 1.58, "Zn": -0.37, "Ga": -0.56}, "charges_of_unlike_sites_e": {"Zn1": -0.52, "Zn2": -0.22, "Ga1": -0.67, "Ga2": -0.5}, "mean_basin_volumes_Å3": {"Mg": 6.8, "Zn": 18.0, "Ga": 22.0}}, "structure": {"cell": {"a": 4.112, "b": 5.233, "c": 8.124, "alpha": 71.97, "beta": 75.51, "gamma": 66.99}, "sites": [["Mg", "2i", 0.4995, 0.2657, 0.7351], ["Zn", "2i", 0.215, 0.8556, 0.7133], ["Zn", "2i", 0.2655, 0.3794, 0.0896], ["Ga", "1a", 0, 0, 0], ["Ga", "2i", 0.1427, 0.278, 0.4393]], "relaxed_in": "r²SCAN", "starting_structure": "a calculated one from the Alexandria database"}, "ground_state": {"method": "r²SCAN", "program": "our DFT code", "energy_above_hull_meV_per_atom": 59, "magnetic_order": "none"}, "run_times": {"this_property": ["Our DFT code, r²SCAN single point with Bader charges (9 atoms, 700 k-points): 26 s on 16 vCPUs (AMD EPYC)."]}}